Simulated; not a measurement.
{"formula": "Tl3AsS4", "space_group": "Pnma", "property": "lattice thermal conductivity", "of": {"temperature_K": 600}, "method": {"name": "the phonons' Boltzmann equation with three-phonon, four-phonon and isotope scattering, and wave-like tunnelling between branches, on forces from r²SCAN+rVV10", "program": "The DFT code, phono3py 4.13 and FourPhonon 1.3, with our own scripts for the force constants", "known_error": "In our tests near 300 K, some in PBEsol, crystals that were too anharmonic for this method or had imaginary modes came out at 0.3 to 4 times the measured value."}, "notes": ["An element's sites are numbered in the order in which the structure lists them.", "Wavevectors q are in the reciprocal axes of the conventional cell.", "The vibrations are calculated without spin–orbit coupling, which can shift them with such heavy atoms.", "The remaining notes are on the crystal's structure and ground state.", "The gap in r²SCAN+rVV10 is typically 20 to 30% too narrow, by our tests."], "caution": "Some of these results are doubtful; see the notes after them.", "structure": {"cell": {"a": 8.889, "b": 10.781, "c": 9.083}, "sites": [["Tl", "4c", 0.1121, 0.25, 0.1098], ["Tl", "8d", 0.0633, 0.5485, 0.3045], ["As", "4c", 0.2187, 0.25, 0.5271], ["S", "4c", 0.1936, 0.25, 0.7674], ["S", "4c", 0.494, 0.25, 0.0674], ["S", "8d", 0.1565, 0.5854, 0.9644]], "relaxed_in": "r²SCAN+rVV10", "starting_structure": "a measured one from the Crystallography Open Database"}, "values": {"conductivity_W_per_m_K": null}, "ground_state": {"method": "r²SCAN+rVV10", "program": "dft", "energy_above_hull_meV_per_atom": 0, "magnetic_order": "none"}, "notes_on_the_results": {"notes": ["The conductivity isn't settled, since at 600 K the calculated widths of its phonons are on average 16.3% of their frequencies, counting none as over 100%, and we trust this perturbation theory only up to 8%. Without four-phonon scattering, whose calculated rates are unsure once they are so high, the mean width would be 10.6%. The fitted force constants give no imaginary phonon.", "The solution itself came to 0.25 W/(m K), as a mean over directions. That and the figures below may be far off, and count as no values. In our tests, crystals that were too anharmonic mostly came out at 0.4 to 0.9 times their measured conductivities, but CuI at 4 times. The force constants were fitted to the forces in 46 randomly displaced supercells, with Born charges found by perturbation theory with r²SCAN.", "By direction, the solution came to 0.27 W/(m K) along a, 0.25 along b and 0.23 along c.", "The heat capacity is 1.50 MJ/(m³ K). In displacements as large as classical thermal motion's, the cubic forces are 29% of the harmonic ones. The strongest bonds set that figure, which says little of a loosely held atom. Over all the modes, most of which carry little heat, the phonons' widths are on average 16.3% of their frequencies, and would be 10.6% without four-phonon scattering. Four-phonon collisions make 31% of the scattering of those that carry the heat.", "Half of the heat is carried by phonons below 16 cm⁻¹, and nine tenths below 79, in a spectrum that reaches 412 and whose widest gap runs from 227 to 364. Half is carried by free paths of over 4.2 nm, in modes that hold 0.42% of the heat capacity. Half is carried by phonons that are faster than 0.99 km/s, and half by those that live longer than 4.5 ps. These medians follow whichever modes still carry the heat, so more scattering can raise them.", "By frequency, in steps of 20 cm⁻¹ from zero, the shares of the heat are 63, 21, 5, 1, 2, 1, 0, 0, 1 and 1%, with 4% above 200. By branch, counted from the lowest at each wavevector, the first 6 carry 16, 25, 22, 0, 2 and 5%, and the other 90 together 29%.", "These are the 8 modes with the largest shares of the heat on this mesh of 175 wavevectors, each with its number of equivalent wavevectors, its frequency, speed and lifetime, and their joint share: branch 3 at q = (1/7, 0, 0), ×2, 12 cm⁻¹, 2.2 km/s, 17 ps, 8.4%; branch 3 at q = (0, 0, 1/5), ×2, 18 cm⁻¹, 2.2 km/s, 7.7 ps, 6.1%; branch 2 at q = (1/7, 0, 0), ×2, 7 cm⁻¹, 1.3 km/s, 35 ps, 5.8%; branch 2 at q = (0, 0, 1/5), ×2, 9 cm⁻¹, 1.2 km/s, 16 ps, 3.6%; branch 3 at q = (0, 1/5, 0), ×2, 14 cm⁻¹, 2.0 km/s, 6.4 ps, 3.4%; branch 2 at q = (1/7, 0, 1/5), ×4, 11 cm⁻¹, 1.2 km/s, 8.8 ps, 3.0%; branch 2 at q = (1/7, 1/5, 1/5), ×8, 13 cm⁻¹, 1.1 km/s, 4.8 ps, 2.2%; branch 2 at q = (1/7, 1/5, 0), ×4, 9 cm⁻¹, 0.99 km/s, 11 ps, 2.2%. The modes nearest Γ also stand for the longer waves that the mesh misses, so their shares, and those of the lowest frequencies, depend on the mesh. The four-phonon rates are sampled at random, so the lifetime and share of a mode that is scattered mostly that way can be far off.", "It would be 19% higher without four-phonon scattering, the same with one isotope of each element, and the same by relaxation times, which treat every collision as resisting the flow. Tunnelling between modes gives 70% of it, or 0.17 W/(m K), which is left out of the shares of the heat above. Our own correction for the longest sound waves, which phono3py's mesh samples poorly, gives 5% of the conductivity. In grains of 100 nm, whose walls scatter every phonon, it is 0.24 W/(m K), or 96% as much. That includes 0.17 W/(m K) of tunnelling, which was calculated again with the walls' scattering added to the modes' widths. Of the heat in those grains, tunnelling aside, half is carried below 17 cm⁻¹ and nine tenths below 86, and the lowest three branches carry 59%. With tunnelling, the conductivity within such a grain is 0.26 W/(m K) along a, 0.25 along b and 0.23 along c. Tunnelling isn't calculated again for the mean values without four-phonon scattering and with one isotope of each element, but is held at 0.17 W/(m K).", "By the fitted force constants, the lowest optical mode at Γ is 19 cm⁻¹, with 92% of its kinetic energy on Tl (62% on Tl1 and 30% on Tl2); and the lowest mode of the waves that double the cell, at q = (0, 1/2, 0), is 13 cm⁻¹, moving the atoms mostly along c, with 76% of its kinetic energy on Tl (47% on Tl2 and 29% on Tl1) and 15% on S. Under 40 cm⁻¹ the fit can be off by tens of cm⁻¹, and can hide a weak instability. A mode can be low because its atoms are heavy, so these shares needn't show which atom is held most loosely.", "At 600 K its phonons are strongly damped. Heat then also shifts their frequencies, which is left out, and can change the value by a third or more.", "A separate calculation of its harmonic spectrum, by frozen waves, found no imaginary mode at its own wavevectors."]}, "run_times": {"this_property": ["Drawing of randomly displaced supercells: 2 s on 4 vCPUs (Intel Xeon).", "r²SCAN+rVV10 single point, 50 runs: from 27 s (128 atoms, 2 k-points) to 2.8 min (160 atoms, 2×2×2 k-mesh) on 16 vCPUs (Intel Xeon), summing to 49 min.", "r²SCAN DFPT permittivity and Born charges with their ground state (32 atoms, 3×3×3 k-mesh, further k-points of its own for the field's response): 83 s on 16 vCPUs (AMD EPYC).", "phono3py and FourPhonon, phonon Boltzmann transport with three-phonon scattering and randomly sampled four-phonon processes, after a fit of force constants to given forces (32 atoms, 175 three-phonon q-points): 7.2 min on 16 vCPUs (AMD EPYC).", "Together these used 15 vCPU-hours."]}}